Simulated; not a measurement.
{"formula": "Zr2TaAl2", "space_group": "P4/mbm", "property": "electric field gradients and quadrupole couplings", "method": {"name": "r²SCAN", "program": "dft", "known_error": "In our tests on 74 crystals, none a known magnet or with a U, 83 quadrupole couplings lay typically 10% from the measured ones, but small ones can be far off, and in four salts with nearly degenerate d orbitals Fe's Mössbauer splittings were mostly 1.6 to 3 times too large."}, "notes": ["The gradients are for atoms at rest. Vzz is the tensor's principal value of largest size. A coupling is the size of eQVzz/h, for the isotope's tabulated quadrupole moment Q (Stone, IAEA, INDC(NDS)-0833, 2021).", "Spin–orbit coupling is left out, which can move the gradients at and beside Ta. In our tests it moved some heavy elements' by next to nothing, and Bi's in Bi₂Se₃ by over half.", "The gradients are those of the magnetic state, whose order, uneven filling of the orbitals or slight distortion can give a site a gradient or an asymmetry that the structure's symmetry forbids. Where it makes a site's atoms differ, the largest is given. An NQR line leaves out the hyperfine field of that order, which would split it.", "The remaining notes are on the crystal's structure and ground state.", "The magnetic orders were compared without spin–orbit coupling, which is strong on Ta, and can change which is lowest."], "caution": "Some of these results are doubtful; see the notes after them.", "structure": {"cell": {"a": 7.228, "c": 3.707}, "sites": [["Zr", "4g", 0.1761, 0.6761, 0], ["Ta", "2b", 0, 0, 0.5], ["Al", "4h", 0.3746, 0.8746, 0.5]], "relaxed_in": "r²SCAN", "starting_structure": "a calculated one from the Alexandria database"}, "values": {"sites": {"Zr": {"Vzz_1e21_V_per_m2": -1.34, "asymmetry": 0.77, "isotope": "91Zr", "quadrupole_coupling_size_MHz": 5.72, "highest_NQR_line_MHz": 1.57}, "Ta": {"Vzz_1e21_V_per_m2": 18.3, "asymmetry": 0.0, "isotope": "181Ta", "quadrupole_coupling_size_MHz": 1399, "highest_NQR_line_MHz": 300}, "Al": {"Vzz_1e21_V_per_m2": 1.09, "asymmetry": 0.67, "Vzz_axis": "along c", "isotope": "27Al", "quadrupole_coupling_size_MHz": 3.86, "highest_NQR_line_MHz": 1.08}}}, "ground_state": {"method": "r²SCAN", "program": "dft", "energy_above_hull_meV_per_atom": 116, "magnetic_order": "antiferromagnetic"}, "notes_on_the_results": {"notes": ["By Löwdin's projections, Al's p orbital along the axis of Vzz holds 0.82 electrons, and the two across it 0.87 each on average. These counts move charge from anions to cations, so they compare only between sites with like neighbours, and to about 0.03 electron. In our tests an imbalance of under 0.2 electron followed the gradient poorly.", "At Zr and Ta, a coarser mesh of k-points may change the gradient by up to a quarter, or by 0.04 × 10²¹ V/m² where it is small.", "The remaining notes are on the crystal's structure and ground state.", "DFT often gives a metal weak moments that the real one lacks, so this one's may not be real."]}, "run_times": {"this_property": ["r²SCAN single point with electric field gradients, 2 runs (20 atoms, spin-polarised): 30 s (250 k-points) and 43 s (490 k-points) on 16 vCPUs (AMD EPYC).", "r²SCAN single point (20 atoms, 250 k-points, spin-polarised): 33 s on 16 vCPUs (AMD EPYC).", "Together these used 28 vCPU-minutes."]}}